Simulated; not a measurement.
{"property": "migration barrier of a dopant or an impurity", "host": "GaAs", "host_structure": "zinc-blende", "guest": "Na", "defect": "interstitial Na", "charge": 1, "unpaired_electrons": 0, "choice_of_charge": "Only this charge was tried. It needn't be the stable one at a given Fermi level.", "definition": "The highest point of the lowest path that was found on which the guest can travel without end in at least one direction, counted from the defect's lowest form (a form is a relaxed local minimum), at a fixed charge and spin. As for diffusion in equilibrium, the path needn't pass through that form, though a guest that starts there has to get out of it first. The guest may take a host atom's site while that atom stays beside it (within 3.3 Å for the lowest form, unless the path has a lower one, and about 4.7 Å on the way, or 0.3 Å more in the larger cell). It leaves out the energy to form the defect, and any trapping at others.", "method": "Plane-wave PAW DFT in our DFT code, on the host's r²SCAN lattice, with the supercell fixed and all atoms free. Forms were relaxed from many starts and joined by climbing-image elastic bands, in r²SCAN at 420 eV, in 64 sites with 2×2×2 k-points. The search then went on from its low forms and hops in 216 sites with one mean-value k-point. In all it took 44 relaxations and 10 bands in r²SCAN. r²SCAN's barrier is from single points on the deciding structures, at 520 eV with 2×2×2 k-points. HSE06's adds to each of those the change from r²SCAN to HSE06 in the 64-site cell, where both relaxed the forms and the bands. HSE06 had no search of its own. The barrier has no spin polarisation. Single points at 420 eV, with the searches' k-points, then tested the lowest form and the highest saddle against r²SCAN's triplet and, if that lay under 2.5 eV above, against a start with opposite spins. Warnings about magnetism can come from those. A charged cell has a uniform background, and no correction, which would nearly cancel in a barrier. There is no zero-point, thermal, spin–orbit or added dispersion term.", "known_errors": "Against measured barriers of interstitials, r²SCAN missed 13 in covalent semiconductors, mostly silicon, by 0.11 eV on average (at worst 0.75 too low); 5 of H, Li and He in TiO₂, SnO₂ and In₂O₃ by 0.42 eV on average (at worst 1.15 too low); and 10 loosely measured ones, most in nitrides, by 0.43 eV on average (at worst 1.15 too low). HSE06 did about as well. None was of a halogen or in HfO₂, ZrO₂ or Al₂O₃, and a measured barrier can include trapping or be along a harder direction. The search can miss a lower form or path. A second one, with other random starts and twice the effort, moved 3 of 97 barriers by over 0.1 eV. VASP, on the same structures, came within 0.02 eV of 18 r²SCAN barriers of closed-shell defects in hosts with a gap, on average, and 0.11 at worst.", "migration_barrier_eV": {"r2SCAN": 1.01, "HSE06": 1.01}, "r2SCAN_barrier_is_for_travel": "in all three dimensions", "directions": {"about": "These are r²SCAN's as relaxed, and those by extent count from form A. Directions and planes are in the conventional cell, and stand for their equivalents, which together may span more dimensions than one path does. All but the lowest had a lighter search, and so are upper bounds.", "r2SCAN_barriers_by_extent_of_travel_eV": {"in all three dimensions": 1.01}}, "path": {"about": "Structures and energies here are r²SCAN's as relaxed, before the final single points, and energies count from form A. A letter stands for all of a form's copies by symmetry, and a hop may be taken either way. Up to five of the lowest forms are listed, with those on the path. Other atoms than those named may lie well off their sites.", "forms": {"A": {"r2SCAN_energy_eV": 0.0, "is": "Na between the sites. Nearest to the guest are 4 Ga at 2.64 Å and 6 As at 2.86 Å."}, "B": {"r2SCAN_energy_eV": 0.16, "is": "Na between the sites. Nearest to the guest are 4 As at 2.58 Å and 6 Ga at 2.92 Å."}}, "hops": [{"hop": 1, "between": ["A", "B"], "largest_moves": "Na by 2.5 Å", "r2SCAN_energies_along_it_eV": [0.0, 0.44, 1.01, 0.73, 0.32, 0.16], "is_the_highest": true}], "a_sequence_of_hops_that_repeats": [1, 1], "at_the_highest_saddle": "Nearest to the guest are 3 As at 2.52 Å and 3 Ga at 2.60 Å."}, "r2SCAN_as_relaxed_by_sites_in_the_supercell_eV": {"64": 1.03, "216": 1.01, "64, for the larger cell's form and saddle": 1.03}, "structures": {"about": "The cells are the host's r²SCAN ones. The atoms are those within 4.5 Å of the guest, in Å from it, as r²SCAN relaxed them. The saddle needn't lie beside the lowest form.", "space_group": "F-43m (216)", "conventional_cell_ang": [[5.667, 0.0, 0.0], [0.0, 5.667, 0.0], [0.0, 0.0, 5.667]], "supercell_ang": [[0.0, 0.0, 17.001], [17.001, 0.0, 0.0], [0.0, 17.001, 0.0]], "lowest_form": ["Na 0.00 0.00 0.00", "Ga -1.53 1.53 1.53", "Ga 1.53 -1.53 1.53", "Ga -1.53 -1.53 -1.53", "Ga 1.53 1.53 -1.53", "As 2.86 0.00 0.00", "As 0.00 0.00 -2.86", "As 0.00 -2.86 0.00", "As 0.00 0.00 2.86", "As 0.00 2.86 0.00", "As -2.86 0.00 0.00"], "highest_saddle": ["Na 0.00 0.00 0.00", "As -2.24 0.82 -0.82", "As 0.82 0.82 2.24", "As 0.82 -2.24 -0.82", "Ga -0.77 -0.78 -2.35", "Ga -0.78 2.36 0.77", "Ga 2.36 -0.77 0.78", "As -2.05 -2.05 2.05", "Ga -0.66 -0.66 3.54", "Ga -3.54 -0.66 0.66", "Ga -0.66 -3.54 0.66", "Ga 2.13 2.13 -2.13", "As 3.59 0.72 -0.72", "As 0.72 0.72 -3.59", "As 0.72 3.59 -0.72"]}, "warnings_in_any_run_including_those_set_aside": {"cutoff_below_recommended": "The cutoff of 420 eV is below the recommended 500 eV.", "neb_end_point": "The first end point is at least 0.160 eV higher than another geometry on the same side of the energy maximum, so the barrier from this end point is underestimated.", "lost_moment": "An atom or the cell lost its initial magnetic moment."}, "run_times": ["a first look at one charge, with several r²SCAN relaxations side by side, in our DFT code (65 atoms): 346 s on 16 vCPUs (AMD EPYC).", "a stretch of the search, which is many r²SCAN relaxations and elastic bands, in our DFT code, 2 runs (65 atoms): 370 to 3,081 s each on 16 vCPUs (AMD EPYC).", "r²SCAN single point, in our DFT code, 2 runs (65 atoms): 74 to 76 s each on 16 vCPUs (AMD EPYC).", "a stretch of the search, which is many r²SCAN relaxations and elastic bands, in our DFT code (217 atoms): 1,790 s on 32 vCPUs (AMD EPYC).", "r²SCAN single point, at the higher cutoff and on the finer mesh, in our DFT code, 3 runs (217 atoms): 566 to 631 s each on 16 vCPUs (AMD EPYC).", "relaxations in r²SCAN and then in HSE06, in our DFT code, 2 runs (65 atoms): 269 to 294 s each on 16 vCPUs (AMD EPYC).", "elastic bands in r²SCAN and then in HSE06, with their ends' relaxations, in our DFT code (65 atoms): 1,265 s on 16 vCPUs (AMD EPYC).", "HSE06 single point, in our DFT code (65 atoms): 249 s on 16 vCPUs (AMD EPYC).", "r²SCAN single points that test a closed shell against spin-polarised states, in our DFT code (217 atoms): 574 s on 32 vCPUs (AMD EPYC).", "r²SCAN and HSE06 single points that test a closed shell against spin-polarised states, in our DFT code, 2 runs (65 atoms): 1,565 to 1,622 s each on 16 vCPUs (AMD EPYC)."]}